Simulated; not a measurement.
{"formula": "CoPt12Cu3", "space_group": "P4/mmm", "property": "Bader charges", "method": {"name": "r²SCAN, with Bader's analysis of the density", "program": "our DFT code", "known_error": "In our tests on over 100 crystals, our DFT code's and VASP's mean charges of an element differed by 0.01 e in the median, and by about 0.3 e at most, in perchlorates, where our DFT code's match a calculation with all the electrons."}, "notes": ["Sites are numbered by element in the order of the structure's list, and are given only where an element's atoms differ by 0.05 e or more.", "A Bader charge is not an oxidation state: in a salt it's usually smaller, and in an alloy it also counts how the atoms share the space.", "Our own script averages the atoms' charges, and gives any maximum of the density on a bond between two like atoms of a non-metal or metalloid to those atoms.", "Electrons between the atoms, as in an electride, count as an atom's unless the density has a maximum there.", "The values leave out spin–orbit coupling.", "The remaining notes are on the crystal's structure and ground state.", "r²SCAN puts the magnetic metals Cr, Fe and Co too low in energy beside many of their compounds, so one that has been made can seem unstable, most of all where that element is among its competing phases.", "r²SCAN can give a metal moments that are too large, or that the real one lacks, and can choose the wrong order."], "structure": {"cell": {"a": 3.863, "c": 15.48}, "sites": [["Co", "1a", 0, 0, 0], ["Pt", "1c", 0.5, 0.5, 0], ["Pt", "1d", 0.5, 0.5, 0.5], ["Pt", "2h", 0.5, 0.5, 0.25], ["Pt", "4i", 0, 0.5, 0.1249], ["Pt", "4i", 0, 0.5, 0.3751], ["Cu", "1b", 0, 0, 0.5], ["Cu", "2g", 0, 0, 0.2507]], "relaxed_in": "r²SCAN", "starting_structure": "a calculated one from the Alexandria database"}, "values": {"mean_charges_e": {"Co": 0.81, "Pt": -0.19, "Cu": 0.51}, "charges_of_unlike_sites_e": {"Pt1": -0.25, "Pt2": -0.17, "Pt3": -0.18, "Pt4": -0.22, "Pt5": -0.17}, "mean_basin_volumes_Å3": {"Co": 9.6, "Pt": 16.0, "Cu": 9.9}}, "ground_state": {"method": "r²SCAN", "program": "our DFT code", "energy_above_hull_meV_per_atom": 1, "magnetic_order": "antiferromagnetic"}, "run_times": {"this_property": ["Our DFT code, r²SCAN single point with Bader charges (32 atoms, 486 k-points, spin-polarised): 7.9 min on 16 vCPUs (Intel Xeon)."]}}